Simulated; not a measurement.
{"formula": "Fe2Pd9Te", "space_group": "P4/mmm", "property": "orbital make-up of the electronic states", "method": {"name": "r²SCAN, with Löwdin's projections of the states", "program": "our DFT code", "known_error": "In our tests on 61 crystals, our DFT code and VASP agreed within 0.05 eV on a centre and 1 point on a share nine times in ten, but another choice of orbitals often changes a share by 10 to 60% of itself, and typically moves a centre by 0.1 eV, or by 0.3 for an early metal's d and 0.7 for a metal's p."}, "notes": ["Our DFT code projects the states on free atoms' orbitals, made orthogonal by Löwdin's method, and our own script averages over energy, so counts and shares are approximate.", "A shell's centre is the mean energy of the middle 80% of its filled states, over all its element's atoms, and its marks are the means around their 10% and 90% points. Its count includes its share of the bonds, so a formally empty shell has one too.", "Energies are from the Fermi level, and states are counted down to −12 eV, or −17 for Te 5s and Te 5p. A shell may have gaps between its marks, so its centre is a mean and needn't be a level. Weight in a distant band can pull a mark far out, and the centre too.", "Densities of states are of both spins, and are converged to about 5%, except beside narrow peaks and in dips. Those at the Fermi level are averaged over about 0.1 eV, so beside a steep edge they take in its tail.", "The rest of the states lies in shells that aren't named, such as most elements' outer s, or in no orbital, as between the atoms. Most metals' empty p shells aren't projected on, so their neighbours' counts and shares take in part of that weight.", "These states are calculated without spin–orbit coupling, which would split Te 5p.", "The remaining notes are on the crystal's structure and ground state.", "r²SCAN can give a metal moments that are too large, or that the real one lacks, and can choose the wrong order."], "caution": "The crystal's structure or ground state is in some doubt; see the notes after the results.", "values": {"filled_shells": {"Fe 3d": {"electrons_per_atom": 6.3, "centre_eV": -4.17, "lower_mark_eV": -5.5, "upper_mark_eV": -1.4}, "Pd 4d": {"electrons_per_atom": 9.3, "centre_eV": -2.87, "lower_mark_eV": -5.0, "upper_mark_eV": -1.0}, "Te 5s": {"electrons_per_atom": 1.8, "centre_eV": -12.36, "lower_mark_eV": -13.6, "upper_mark_eV": -3.5}, "Te 5p": {"electrons_per_atom": 3.9, "centre_eV": -5.14, "lower_mark_eV": -7.0, "upper_mark_eV": -0.9}}, "states_at_the_fermi_level_per_eV_per_atom": 0.7, "mean_states_per_eV_per_atom_in_ranges_from_the_fermi_level": {"−1.5 to 0 eV": 1.04, "−0.3 to 0 eV": 0.72, "0 to 0.3 eV": 0.65, "0 to 1.5 eV": 0.72}, "shares_at_the_fermi_level_percent": {"Pd 4d": 69, "Fe 3d": 12, "Te 5p": 10, "Te 5s": 1, "the rest": 9}, "states_at_the_fermi_level_per_eV_per_atom_of_its_element": {"Fe 3d": 0.48, "Pd 4d": 0.64, "Te 5s": 0.051, "Te 5p": 0.85}}, "structure": {"cell": {"a": 3.921, "c": 11.861}, "sites": [["Fe", "2g", 0, 0, 0.3405], ["Pd", "1c", 0.5, 0.5, 0], ["Pd", "2e", 0, 0.5, 0.5], ["Pd", "2h", 0.5, 0.5, 0.3406], ["Pd", "4i", 0, 0.5, 0.1823], ["Te", "1a", 0, 0, 0]], "relaxed_in": "r²SCAN", "starting_structure": "a calculated one from the Alexandria database"}, "ground_state": {"method": "r²SCAN", "program": "our DFT code", "energy_above_hull_meV_per_atom": 47, "magnetic_order": "antiferromagnetic", "kind_of_order_is_decided_in_this_method": false}, "notes_on_the_results": {"notes": ["Within 1.5 eV of the Fermi level the density of states, per eV and atom and averaged over about 0.1 eV, is highest (2.02) at the lower end of that range. Within 1.5 eV of the Fermi level it is lowest (0.27) at the upper end of that range.", "The remaining notes are on the crystal's structure and ground state.", "The magnetic order is undecided, since the lowest states are too close to rank with confidence."]}, "run_times": {"this_property": ["Our DFT code, r²SCAN single point with density of states (24 atoms, 243 k-points, 867-point k-mesh for the density of states, spin-polarised): 59 s on 16 vCPUs (AMD EPYC)."]}}